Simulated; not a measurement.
{"film": "amorphous In–Ga–Zn oxide (In:Ga:Zn = 2:3:1)", "defect": "one added O", "method": "Plane-wave PAW DFT in our DFT code, at the one k-point (¼, ¼, ¼) and at the film's own fixed lattice. r²SCAN found the structures, with the middle of a smooth cutoff at 330 eV in the searches and then at 540 eV. HSE06, DD-PBE0 and HISS are single points at those structures, at 510 eV. DD-PBE0 has 1/ε∞ = 0.282 of exact exchange, by the film's calculated ε∞, and HISS is a double range-separated hybrid. An even number of electrons was relaxed without spin, and then tested for a lower magnetic state in r²SCAN, but in the hybrids only at a peroxide's saddles with a narrow gap. \"HSE06, relaxed\" is no single point, but has each structure converged again in HSE06. At each charge DFT relaxed starting structures about the site. Where a first round of those gave a form of the wanted sort, with an even number of electrons, a learned potential proposed more. The lowest form of that sort was taken, which needn't be the lowest in the cell. Where hops were searched, it then settled, step by step, into any lower minimum that it reaches with its charge kept, either over less than 0.2 eV or, if that minimum is no hop away, by a way no higher than its lowest hop. The film wasn't annealed about it. At −2 the added O is an oxide ion like the rest, and is taken to be the one that is left over when all O are matched to the perfect film's sites by the least movement. At 0 two O are bonded, as a peroxide. The first starts lay within about 3.5 Å of the chosen O, and were followed wherever they relaxed to. The charge −1, which has one hole within 4.2 Å of the added O, was searched from their forms. A single hole counts as trapped if two atoms have at least 0.45 of its spin in r²SCAN, by Hirshfeld's moments. r²SCAN tends to spread a hole, and to distort the film too little about it. It may find none where a hybrid would, and the hybrids' single points may bind one too weakly. That, or a missed form, would make the correlation energy U too low. So a hole was also relaxed in HSE06 directly, with the metals pushed back from one O near the defect, and the spin set there. It began from r²SCAN's lowest minimum, or from the form with no hole, and r²SCAN's starts may include its result. In \"HSE06, relaxed\", levels and comparisons between sites take the lower of the two forms, unless that hole went over 4.2 Å away. Where it's over 0.1 eV the lower, those comparisons leave out the other methods' values that involve this charge, as a film's means always do. They leave out those values in every method where HSE06's hole didn't stay at the defect, and r²SCAN's lies over 0.2 eV above one that spread or went elsewhere. A formation energy has the Fermi level at the same method's conduction edge, counts O from ½O₂ at rest, and has Kumagai and Oba's correction for a charge's images. A level (q/q′) is the Fermi level at which those charges' lowest forms tie. Unless they say otherwise, levels are counted from the same method's conduction edge in the perfect cell, with its atoms at rest, so a positive one is in the band. The valence edge is that cell's highest filled level, and a level under it means that the holes would rather be in the band. Two charges' forms may lie at different places, and what is calculated from both then includes the energy of that move. A site that has no such form, as one that traps nothing, has no value. Two sites that lead to one form count once. Each quantity is over the sites that have it in all the methods shown, if there are at least four, and a method that lacks over a fifth of its sites isn't shown. Any groups are by the metals about the defect's anion, or for a level or a filling about the O that was taken out.", "film's_making": "The film is modelled by 8 cubic, periodic and stoichiometric cells of 174 atoms, with no surface and no hydrogen of their own. A learned potential cooled each from a melt, at 10 K/ps from 1,900 to 700 K, at no pressure. r²SCAN relaxed the cells to zero pressure, though a cube keeps a shear stress of about 1 GPa, and aged them: it put a vacancy (neutral, and +2) or a proton at each O, or a hydride beside each metal atom, relaxed, undid that and relaxed again, and kept any form that was over 0.04 eV lower with no O–O or metal–metal bond. A wider search can still find lower ones. A sputtered or ALD film isn't made so, and its structure may differ.", "known_errors": {"levels": "At 30 sites of ten such defects in three compositions, r²SCAN's search was repeated with up to twice the starts and other random shakes. Of their 55 forms, 51 kept their energy within 0.05 eV. The other four differed by 0.3 to 0.5 eV (20 to 35% of r²SCAN's mean gap), two each way, so a search can miss a lower form. In cells four times as large, relaxed again in r²SCAN at the lower cutoff and with no new search, 55 formation energies moved by 0.13 eV, and 39 levels by 0.12 (root mean squares; both about 9% of that gap). Those of charged added O, of two holes and of two trapped electrons moved by up to 0.5. At the same structures, 16 r²SCAN levels differed in VASP by 0.04 eV, and 47 formation energies by 0.08 (root mean squares; 3 and 6% of that gap). From each method's conduction edge, 27 two-electron levels of added O, and of N, F or Cl in an O's place, lay on average 0.60 eV higher in r²SCAN than in the RPA with G₀W₀'s edge, and 0.42 higher in HSE06 (20 and 14% of G₀W₀'s gap). DD-PBE0's and HISS's differed from the RPA's by 2 and 4% of it (root mean squares)."}, "lab_check": {"levels": "No energy or level of this defect in an amorphous film was compared with a measurement, so those and their trends with composition are unchecked. We found no sound measured energy of a peroxide of In, Ga or Zn. In crystals, the enthalpies of making Li₂O₂, SrO₂ and BaO₂ from their metals' oxides and O₂ were compared with measured ones, at 298 K and with r²SCAN's harmonic modes. HSE06's were too high by 0.29 eV for each added O (a root mean square; 49% of their size), which misses our bar of 0.2 eV, DD-PBE0's by 49%, HISS's by 41% and r²SCAN's by 27%. HSE06's changes between metals were off by 17% of the measured changes, within our bar of 50%. HSE06's gap of amorphous InGaZnO₄ is 21% under measured ones, and DD-PBE0's and HISS's are 8 to 9% over."}, "density_g/cm³": 5.81, "sites": "16 in 8 cells, each an O that was chosen at random, apart from its cell's others", "of_which_are_in_a_lower_form_of_their_cell,_to_which_the_defect_led,_and_needn't_be_typical": 1, "of_which_had_their_hops_searched,_and_so_could_settle_lower": 16, "mean_gap_eV": {"r²SCAN": 1.55, "HSE06": 2.66, "DD-PBE0": 3.68, "HISS": 3.62, "HSE06, relaxed": 2.73}, "sites_with_a_form_from_r²SCAN's_search,_by_charge": {"0": 16, "−1": 16, "−2": 16}, "sites_with_both_even_charges,_by_the_stablest_at_the_conduction_edge": {"r²SCAN": {"−2": 16}, "HSE06": {"−2": 16}, "DD-PBE0": {"−2": 16}, "HISS": {"−2": 16}, "HSE06, relaxed": {"−2": 14}}, "the level (0/−2) from the conduction edge, in eV": {"sites": 14, "mean": {"r²SCAN": -0.97, "HSE06": -1.13, "DD-PBE0": -1.57, "HISS": -1.56, "HSE06, relaxed": -1.17}, "standard_deviation": {"r²SCAN": 0.21, "HSE06": 0.21, "DD-PBE0": 0.21, "HISS": 0.24, "HSE06, relaxed": 0.21}, "least": {"r²SCAN": -1.23, "HSE06": -1.38, "DD-PBE0": -1.82, "HISS": -1.84, "HSE06, relaxed": -1.44}, "most": {"r²SCAN": -0.48, "HSE06": -0.67, "DD-PBE0": -1.1, "HISS": -1.09, "HSE06, relaxed": -0.7}}, "the level (0/−1) from the conduction edge, in eV": {"sites": 14, "mean": {"HSE06, relaxed": -0.76}, "standard_deviation": {"HSE06, relaxed": 0.33}, "least": {"HSE06, relaxed": -1.35}, "most": {"HSE06, relaxed": -0.32}}, "the level (−1/−2) from the conduction edge, in eV": {"sites": 16, "mean": {"HSE06, relaxed": -1.55}, "standard_deviation": {"HSE06, relaxed": 0.28}, "least": {"HSE06, relaxed": -2.28}, "most": {"HSE06, relaxed": -1.05}}, "the level (0/−2) over the valence edge, in eV": {"sites": 14, "mean": {"r²SCAN": 0.58, "HSE06": 1.54, "DD-PBE0": 2.12, "HISS": 2.07, "HSE06, relaxed": 1.57}, "standard_deviation": {"r²SCAN": 0.24, "HSE06": 0.22, "DD-PBE0": 0.22, "HISS": 0.23, "HSE06, relaxed": 0.21}, "least": {"r²SCAN": 0.2, "HSE06": 1.19, "DD-PBE0": 1.79, "HISS": 1.77, "HSE06, relaxed": 1.24}, "most": {"r²SCAN": 1.11, "HSE06": 2.0, "DD-PBE0": 2.58, "HISS": 2.54, "HSE06, relaxed": 1.98}}, "the level (0/−1) over the valence edge, in eV": {"sites": 14, "mean": {"HSE06, relaxed": 1.97}, "standard_deviation": {"HSE06, relaxed": 0.33}, "least": {"HSE06, relaxed": 1.4}, "most": {"HSE06, relaxed": 2.42}}, "the level (−1/−2) over the valence edge, in eV": {"sites": 16, "mean": {"HSE06, relaxed": 1.17}, "standard_deviation": {"HSE06, relaxed": 0.29}, "least": {"HSE06, relaxed": 0.46}, "most": {"HSE06, relaxed": 1.63}}, "the correlation energy U, which is the second electron's level less the first's, in eV": {"sites": 14, "mean": {"HSE06, relaxed": -0.81}, "standard_deviation": {"HSE06, relaxed": 0.44}, "least": {"HSE06, relaxed": -1.96}, "most": {"HSE06, relaxed": -0.17}}, "the formation energy at charge 0, in eV": {"sites": 14, "mean": {"r²SCAN": 0.76, "HSE06": 0.98, "DD-PBE0": 0.97, "HISS": 0.93, "HSE06, relaxed": 0.97}, "standard_deviation": {"r²SCAN": 0.24, "HSE06": 0.22, "DD-PBE0": 0.22, "HISS": 0.24, "HSE06, relaxed": 0.23}, "least": {"r²SCAN": 0.05, "HSE06": 0.29, "DD-PBE0": 0.29, "HISS": 0.24, "HSE06, relaxed": 0.29}, "most": {"r²SCAN": 1.04, "HSE06": 1.3, "DD-PBE0": 1.3, "HISS": 1.3, "HSE06, relaxed": 1.31}}, "the formation energy at charge −1, in eV": {"sites": 16, "mean": {"HSE06, relaxed": 0.23}, "standard_deviation": {"HSE06, relaxed": 0.29}, "least": {"HSE06, relaxed": -0.24}, "most": {"HSE06, relaxed": 0.68}}, "the formation energy at charge −2, in eV": {"sites": 16, "mean": {"r²SCAN": -1.16, "HSE06": -1.25, "DD-PBE0": -2.12, "HISS": -2.14, "HSE06, relaxed": -1.32}, "standard_deviation": {"r²SCAN": 0.32, "HSE06": 0.33, "DD-PBE0": 0.34, "HISS": 0.41, "HSE06, relaxed": 0.33}, "least": {"r²SCAN": -1.76, "HSE06": -1.8, "DD-PBE0": -2.67, "HISS": -2.76, "HSE06, relaxed": -1.87}, "most": {"r²SCAN": -0.55, "HSE06": -0.68, "DD-PBE0": -1.54, "HISS": -1.43, "HSE06, relaxed": -0.75}}}